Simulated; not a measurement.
{"formula": "GdNiGe", "space_group": "Pnma", "property": "electric field gradients and quadrupole couplings", "method": {"name": "r²SCAN", "program": "our DFT code", "known_error": "In our tests on 74 crystals, none a known magnet or with a U, 83 quadrupole couplings lay typically 10% from the measured ones, but small ones can be far off, and in four salts with nearly degenerate d orbitals Fe's Mössbauer splittings were mostly 1.6 to 3 times too large."}, "notes": ["The gradients are for atoms at rest. Vzz is the tensor's principal value of largest size. A coupling is the size of eQVzz/h, for the isotope's tabulated quadrupole moment Q (Stone, IAEA, INDC(NDS)-0833, 2021).", "Spin–orbit coupling is left out, which can move the gradients at and beside Gd. In our tests it moved some heavy elements' by next to nothing, and Bi's in Bi₂Se₃ by over half.", "The gradient at Ni is less sure than the known error says. In our repeats of gradients over 0.3 × 10²¹ V/m² that passed our other checks, our DFT code's and VASP's sizes differed by over a quarter at 17 of 48 sites of Ni and 12 of 44 of Ir, against 4% of all others.", "The gradient at Gd is less sure than the known error says: in our tests on three metals, Gd's was 0.4 to 1.6 times the measured one.", "The gradients are those of the magnetic state, whose order, uneven filling of the orbitals or slight distortion can give a site a gradient or an asymmetry that the structure's symmetry forbids. Where it makes a site's atoms differ, the largest is given. An NQR line leaves out the hyperfine field of that order, which would split it.", "The remaining notes are on the crystal's structure and ground state.", "r²SCAN can choose the wrong magnetic order in a metal."], "caution": "Some of these results are doubtful; see the notes after them.", "values": {"sites": {"Gd": {"Vzz_1e21_V_per_m2": 4.64, "asymmetry": 0.32, "Vzz_axis": "towards a neighbouring Ge", "isotope": "155Gd", "quadrupole_coupling_size_MHz": 143, "highest_NQR_line_MHz": 72.5}, "Ni": {"Vzz_1e21_V_per_m2": 3.07, "asymmetry": 0.83, "isotope": "61Ni", "quadrupole_coupling_size_MHz": 12.0, "highest_NQR_line_MHz": 6.68}, "Ge": {"Vzz_1e21_V_per_m2": 6.15, "asymmetry": 0.24, "isotope": "73Ge", "quadrupole_coupling_size_MHz": 29.2, "highest_NQR_line_MHz": 4.84}}}, "structure": {"cell": {"a": 7.025, "b": 4.244, "c": 7.247}, "sites": [["Gd", "4c", 0.0097, 0.25, 0.206], ["Ni", "4c", 0.3088, 0.25, 0.9178], ["Ge", "4c", 0.1954, 0.25, 0.5886]], "relaxed_in": "r²SCAN", "starting_structure": "a calculated one from the Open Quantum Materials Database"}, "ground_state": {"method": "r²SCAN", "program": "our DFT code", "energy_above_hull_meV_per_atom": 0, "magnetic_order": "antiferromagnetic"}, "notes_on_the_results": {"notes": ["At Ni and Ge, a coarser mesh of k-points may change the gradient by up to a quarter, or by 0.04 × 10²¹ V/m² where it is small.", "Where the asymmetry is near 1, Vzz's sign and axis say little.", "The remaining notes are on the crystal's structure and ground state.", "Learned potentials relaxed some other structures of this formula and put them higher, and DFT didn't calculate them, so one may still be lower."]}, "run_times": {"this_property": ["Our DFT code, r²SCAN single point with electric field gradients, 2 runs (24 atoms, spin-polarised): 2.5 min (216 k-points) and 5.2 min (504 k-points) on 16 vCPUs (AMD EPYC)."]}}